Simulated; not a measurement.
{"formula": "AgFeP2O7", "space_group": "P2_1/c", "property": "band gap and magnetic moments under pressure", "method": {"name": "r²SCAN+U (U = 2.5 eV on Fe), from cells of slightly less and more volume with the shape and atoms relaxed, at 0 K", "program": "dft", "known_error": "In our tests of r²SCAN on nine mostly stiff crystals without moments, the gap's dE/d ln V was on average 1.0 eV from the measured one and its dE/dP 7 meV per GPa, though a soft crystal's error per GPa can be many times that, and those tests say nothing of a magnet's slopes."}, "notes": ["The remaining notes are on the crystal's structure and ground state.", "In our tests on oxides, the gap in r²SCAN with a U missed measured ones by 0.5 eV on average, and was about as often too wide as too narrow.", "r²SCAN+U can choose the wrong magnetic order, or give one to a crystal that really has none."], "caution": "Some of these results are doubtful; see the notes after them.", "values": {"gap_slope_with_pressure_meV_per_GPa": -10.7, "gap_slope_with_log_volume_eV": 0.95, "least_direct_gap_slope_with_log_volume_eV": 0.97, "log_moment_slope_with_log_volume": 0.02, "hydrostatic_bulk_modulus_GPa": 89.3}, "structure": {"cell": {"a": 7.362, "b": 8.016, "c": 9.606, "beta": 111.85}, "sites": [["Ag", "4e", 0.2009, 0.0259, 0.1841], ["Fe", "4e", 0.2405, 0.008, 0.7478], ["P", "4e", 0.1754, 0.7079, 0.9521], ["P", "4e", 0.4235, 0.2465, 0.0428], ["O", "4e", 0.0366, 0.5843, 0.8456], ["O", "4e", 0.141, 0.6114, 0.3962], ["O", "4e", 0.1879, 0.6973, 0.113], ["O", "4e", 0.311, 0.2094, 0.8785], ["O", "4e", 0.3133, 0.1336, 0.6028], ["O", "4e", 0.3821, 0.6536, 0.9446], ["O", "4e", 0.4887, 0.0892, 0.1393]], "relaxed_in": "r²SCAN+U (U = 2.5 eV on Fe)", "starting_structure": "a measured one from the Crystallography Open Database"}, "ground_state": {"method": "r²SCAN+U", "program": "dft", "energy_above_hull_meV_per_atom": 0, "band_gap_eV": 2.15, "magnetic_order": "antiferromagnetic"}, "notes_on_the_results": {"notes": ["With 2% less and more volume (steps of 0.02 in ln V), and the shape and atoms relaxed, in the same magnetic order, the pressure changes by +1.87 and −1.70 GPa, which is a bulk modulus of 89.3 GPa. Each 1% of volume changes a by 0.18%, b by 0.60% and c by 0.12%, and the angles too.", "The r²SCAN+U gap changes by −23 meV when squeezed and by +15 meV when stretched, so dE/d ln V is 0.95 eV and dE/dP is −10.7 meV per GPa. The two sides differ, so that slope is rough.", "The gap stays direct, so the least direct gap has nearly the same slope.", "The integral of the spin density's size, which is 0.45 μB per atom, changes by −0.04% when squeezed and by +0.03% when stretched, so d ln m/d ln V is 0.02.", "A slope of under 1 eV in the volume is within the method's error, so even its sign is unsure."]}, "run_times": {"this_property": ["r²SCAN+U relaxation in a fixed cell, 7 runs (44 atoms, 72 k-points, spin-polarised): from 2.3 min (5 steps) to 3.2 min (6 steps) on 16 vCPUs (AMD EPYC), summing to 19 min.", "r²SCAN+U single point with band energies, 3 runs (44 atoms, 72 k-points, spin-polarised): from 83 s (bands at 43 k-points) to 1.7 min (bands at 70 k-points) on 16 vCPUs (AMD EPYC), summing to 4.8 min.", "Together these used 6.4 vCPU-hours."]}}